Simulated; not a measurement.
{"formula": "Ta3W", "space_group": "R-3m", "property": "Bader charges", "method": {"name": "r²SCAN, with Bader's analysis of the density", "program": "our DFT code", "known_error": "In our tests on over 100 crystals, our DFT code's and VASP's mean charges of an element differed by 0.01 e in the median, and by about 0.3 e at most, in perchlorates, where our DFT code's match a calculation with all the electrons."}, "notes": ["A Bader charge is not an oxidation state: in a salt it's usually smaller, and in an alloy it also counts how the atoms share the space.", "Our own script averages the atoms' charges, and gives any maximum of the density on a bond between two like atoms of a non-metal or metalloid to those atoms.", "Electrons between the atoms, as in an electride, count as an atom's unless the density has a maximum there.", "The values leave out spin–orbit coupling."], "caution": "The crystal's structure or ground state is in some doubt; see the notes after the results.", "values": {"mean_charges_e": {"Ta": 0.24, "W": -0.73}, "mean_basin_volumes_Å3": {"Ta": 16.6, "W": 19.7}}, "structure": {"cell": {"a": 9.216, "c": 2.836}, "sites": [["Ta", "9d", 0.5, 0, 0.5], ["W", "3b", 0, 0, 0.5]], "relaxed_in": "r²SCAN", "starting_structure": "a calculated one from the Alexandria database"}, "ground_state": {"method": "r²SCAN", "program": "our DFT code", "energy_above_hull_meV_per_atom": 36, "magnetic_order": "none"}, "notes_on_the_results": {"notes": ["The remaining notes are on the crystal's structure and ground state.", "The crystal lies 36 meV per atom above another structure of this formula, one from Alexandria in space group Immm."]}, "run_times": {"this_property": ["Our DFT code, r²SCAN single point with Bader charges (4 atoms, 3,456 k-points): 23 s on 4 vCPUs (AMD EPYC)."]}}